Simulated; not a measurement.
{"material": "amorphous SiO₂/largely crystalline HfO₂ with an oxide layer of 75% Ta and 25% V", "family": "dipole layers between amorphous silica and largely crystalline hafnia", "design": {"dopant": "Ta", "codopant": "V", "share": 25}, "added_cations_1e14_per_cm2": {"Ta": 5.44, "V": 1.81}, "method": "Learned potentials made this structure. NEP89 quenched the two films, and PET-MAD relaxed them, and then, with every mass set to 25 u, melted the middle of the stack at 5000 K, held it at 3200 K for 4.5 ps, cooled it to 1400 K in 9 ps and then to 100 K, and relaxed it. r²SCAN at 500 eV (PAW, Γ point, dipole correction) then relaxed it for up to 12 steps, towards 0.12 eV/Å. Atoms tagged 0 stayed where the potentials put them, and those tagged 2 moved as one body. The undoped stacks' and crystalline oxides' values were calculated beforehand in the DFT code, with the same PAW files. A threshold shift is the vacuum step of a blank, which is the same stack with a layer of HfO₂, less this stack's.", "check_against_measurements": "This method missed its check: for six elements, differences between mean shifts were 0.32 V off, where 0.25 was allowed and predicting no change gives 0.44. That supports a large change's direction, and not its size. The other quantities are unchecked. No measured shift was compared for V.", "limits": "There is no silicon channel, gate metal or fixed charge, and the layer was put at the interface by hand. The potentials have no explicit long-range electrostatics. PET-MAD's energies favour large dipoles more than r²SCAN's do, so it probably exaggerates differences between layers. The slab's free faces can set its gap. The melt's height is fixed by an assumed volume for each oxide, which the added thickness mostly repeats.", "note": "This is one small glass. Its step scatters from glass to glass by 0.6 to 1.2 V, depending on the layer, so only the mean of many is a prediction. A state's shares are as the DFT code divides it among the atoms, and another division would give other shares.", "zero_of_the_shifts": "The blank only adds HfO₂ to HfO₂, which should shift nothing, yet its vacuum step lies 0.26 ± 0.05 V from that of the stack with no layer, for an unknown cause. So the zero of these shifts is unsure by about that much, and those from the blank were mostly more negative than the measured ones. This layer's mean shift is negative from the blank and positive from the stack with no layer, so the calculation doesn't show which way it moves a threshold.", "threshold_shift_of_all_cells_V": {"mean": -0.199, "standard_error": 0.051, "cells": 126, "mean_from_the_stack_with_no_layer": 0.058}, "r2SCAN": {"vacuum_step_hafnia_less_silica_eV": -2.423, "slab_gap_eV": 2.161, "highest_filled_state_shares": {"Si": 0.01, "O": 0.96, "Hf": 0.0, "V": 0.0, "Ta": 0.02}, "lowest_empty_state_shares": {"Si": 0.0, "O": 0.29, "Hf": 0.04, "V": 0.67, "Ta": 0.01}, "threshold_shift_V": 0.401, "largest_force_left_eV_per_angstrom": 1.675, "dopants": {"Ta": {"effective_coordination_number": 4.93, "oxygen_bond_angstrom": 1.919, "share_of_its_oxygens_on_Si": 0.46, "share_of_its_oxygens_on_Hf": 0.29}, "V": {"effective_coordination_number": 3.92, "oxygen_bond_angstrom": 1.701, "share_of_its_oxygens_on_Si": 0.25, "share_of_its_oxygens_on_Hf": 0.5}}, "Si_O_Si_bridges": 40, "oxygens_on_one_Si": 16, "O_O_bonds": 0}, "structure_from_the_learned_potentials": {"cell_angstrom": [10.5, 10.5, 30.0], "elements": "Si O O Si O O Si O O O O O O O O O O O Si Si O Si O O O O Si Si O O Si O O Si Si O Si O Si Si O O O O Si Si O O O O O O O Si Si O O O Si Si Si O O Si O O O Si O O O Si O Hf Hf O Hf O O O Hf O O Hf O O O O O O Hf Hf Hf O O O O Hf O Hf Hf O O Hf Hf O O Hf O Hf Hf O Hf O Hf O Hf O O O O O Hf O O Hf O O O Hf O O O O O O O O O O O Hf O Hf O V O O Ta O V Ta O Ta Ta O O Ta O O O O O O O O O O Ta O O O", "tags": "1101100101110010011011110110010001000101000001111001001000110110100010101112221221122122211212112222111212211222211211112211221211212112212211121111111111111111111111111111", "positions_angstrom": [[5.495, 10.267, 11.059], [3.155, 6.555, 10.012], [6.627, 9.704, 5.556], [9.586, 2.726, 12.468], [8.665, 8.618, 13.005], [6.718, 4.893, 7.75], [4.509, 2.993, 8.463], [5.902, 2.904, 9.271], [7.6, 8.615, 7.848], [9.267, 1.404, 13.407], [6.216, 6.22, 12.447], [5.547, 1.346, 11.341], [5.556, 5.339, 5.413], [1.045, 4.351, 6.074], [4.222, 9.893, 10.081], [8.348, 3.036, 8.413], [1.243, 9.675, 5.687], [7.252, 4.806, 10.337], [1.701, 6.242, 10.747], [0.204, 8.68, 6.464], [4.003, 6.9, 13.768], [5.94, 9.607, 14.111], [1.063, 9.944, 10.571], [0.71, 7.445, 10.328], [4.457, 6.346, 7.532], [7.91, 2.786, 11.986], [5.576, 6.689, 13.901], [7.862, 9.688, 6.633], [9.864, 2.401, 6.376], [0.919, 4.956, 10.183], [4.021, 10.445, 8.573], [7.293, 3.114, 5.965], [2.915, 6.08, 5.44], [0.89, 3.363, 10.043], [3.371, 5.82, 8.595], [4.822, 3.277, 6.884], [7.117, 3.914, 8.994], [5.486, 9.598, 12.528], [1.555, 5.878, 6.329], [7.294, 6.179, 11.21], [3.652, 4.265, 9.013], [3.831, 10.454, 5.452], [1.917, 5.953, 7.91], [3.85, 1.557, 8.662], [6.113, 4.17, 6.411], [1.636, 9.904, 12.121], [6.775, 9.915, 10.135], [0.448, 10.054, 13.191], [4.82, 10.219, 15.149], [1.891, 1.73, 6.305], [5.171, 9.845, 7.591], [2.705, 0.627, 12.339], [8.015, 0.734, 7.122], [0.844, 2.901, 6.81], [9.174, 7.098, 13.221], [9.223, 9.119, 5.955], [2.683, 10.059, 7.737], [0.941, 3.118, 8.423], [0.221, 8.836, 9.706], [7.639, 8.714, 9.496], [2.395, 0.167, 6.25], [1.968, 5.945, 12.295], [4.832, 2.888, 19.948], [8.362, 2.306, 6.942], [9.144, 8.992, 10.0], [4.749, 7.971, 5.534], [0.517, 7.113, 6.072], [4.431, 6.442, 5.918], [7.045, 7.347, 10.124], [0.293, 8.938, 8.071], [10.104, 2.807, 10.879], [5.069, 9.499, 5.992], [9.269, 5.267, 19.189], [6.569, 1.893, 20.48], [8.282, 0.149, 18.366], [3.723, 9.05, 22.768], [4.841, 7.301, 23.056], [6.206, 0.298, 24.529], [3.729, 6.229, 17.544], [3.722, 5.555, 22.768], [4.838, 0.3, 23.054], [5.598, 3.032, 16.285], [0.057, 0.224, 20.943], [7.504, 9.044, 24.157], [3.723, 2.052, 22.766], [9.972, 7.143, 20.912], [8.974, 5.547, 22.768], [6.25, 2.044, 22.57], [8.648, 0.294, 24.579], [7.274, 1.998, 18.531], [8.033, 3.882, 18.271], [2.256, 9.048, 24.161], [0.74, 5.487, 20.16], [3.399, 3.802, 24.58], [3.374, 3.761, 17.384], [5.254, 0.327, 20.931], [8.648, 3.793, 24.578], [4.838, 3.803, 23.054], [8.653, 7.296, 24.585], [7.501, 2.043, 24.155], [0.545, 8.878, 20.26], [5.725, 5.745, 15.221], [9.089, 1.366, 16.597], [2.253, 2.05, 24.156], [3.152, 7.461, 19.017], [0.957, 3.801, 24.53], [8.975, 9.044, 22.768], [0.872, 9.285, 16.843], [1.982, 7.119, 20.578], [10.092, 7.296, 23.06], [10.088, 3.795, 23.055], [1.004, 9.039, 22.577], [7.503, 5.545, 24.157], [1.19, 6.273, 18.324], [6.284, 9.116, 20.288], [3.405, 7.303, 24.587], [0.753, 2.124, 20.481], [6.785, 9.462, 18.366], [6.215, 8.063, 14.428], [7.821, 0.25, 20.345], [6.252, 9.042, 22.573], [6.211, 7.296, 24.53], [1.916, 5.062, 16.91], [7.236, 7.378, 20.581], [6.207, 3.799, 24.528], [2.253, 5.551, 24.16], [1.947, 9.017, 18.711], [1.0, 2.044, 22.572], [10.02, 2.054, 18.832], [5.181, 4.897, 16.844], [6.251, 5.546, 22.572], [10.24, 3.85, 21.042], [1.001, 5.544, 22.574], [4.633, 7.994, 20.149], [8.779, 6.289, 11.865], [3.399, 0.302, 24.579], [8.972, 2.043, 22.764], [9.914, 9.363, 18.611], [0.962, 7.295, 24.535], [0.957, 0.3, 24.53], [1.904, 3.769, 19.629], [8.091, 5.712, 20.785], [4.061, 1.225, 17.516], [10.089, 0.295, 23.055], [0.175, 7.146, 13.714], [0.035, 1.974, 17.136], [8.37, 4.175, 16.349], [4.31, 3.506, 12.466], [9.214, 10.132, 14.025], [3.14, 2.219, 14.658], [8.256, 4.618, 14.648], [2.126, 7.11, 13.838], [9.748, 9.506, 15.744], [4.577, 1.585, 15.583], [2.607, 2.476, 12.605], [0.54, 3.547, 16.734], [6.911, 4.019, 13.924], [6.084, 2.724, 12.518], [1.236, 0.78, 16.888], [6.512, 5.076, 18.274], [2.37, 1.233, 19.774], [1.894, 8.268, 15.602], [7.345, 10.327, 14.446], [2.068, 5.575, 15.113], [2.386, 8.565, 12.57], [9.44, 4.016, 13.604], [0.851, 2.769, 13.019], [7.428, 3.801, 20.51], [3.456, 2.42, 18.816], [8.359, 6.347, 14.45], [2.218, 2.76, 10.764], [5.763, 1.735, 14.013]]}, "structure_after_r2SCAN": {"cell_angstrom": [10.5, 10.5, 30.0], "elements": "Si O O Si O O Si O O O O O O O O O O O Si Si O Si O O O O Si Si O O Si O O Si Si O Si O Si Si O O O O Si Si O O O O O O O Si Si O O O Si Si Si O O Si O O O Si O O O Si O Hf Hf O Hf O O O Hf O O Hf O O O O O O Hf Hf Hf O O O O Hf O Hf Hf O O Hf Hf O O Hf O Hf Hf O Hf O Hf O Hf O O O O O Hf O O Hf O O O Hf O O O O O O O O O O O Hf O Hf O V O O Ta O V Ta O Ta Ta O O Ta O O O O O O O O O O Ta O O O", "tags": "1101100101110010011011110110010001000101000001111001001000110110100010101112221221122122211212112222111212211222211211112211221211212112212211121111111111111111111111111111", "positions_angstrom": [[5.471, 10.205, 11.009], [3.114, 6.562, 9.993], [6.627, 9.704, 5.556], [9.376, 2.577, 12.173], [8.623, 8.61, 12.974], [6.718, 4.893, 7.75], [4.509, 2.993, 8.463], [5.884, 2.931, 9.316], [7.6, 8.615, 7.848], [9.102, 1.159, 12.938], [6.246, 6.21, 12.399], [5.374, 1.272, 11.318], [5.556, 5.339, 5.413], [1.045, 4.351, 6.074], [4.194, 9.821, 10.057], [8.348, 3.036, 8.413], [1.243, 9.675, 5.687], [7.251, 4.868, 10.283], [1.629, 6.212, 10.628], [0.204, 8.68, 6.464], [4.035, 6.727, 13.708], [5.904, 9.505, 14.047], [0.962, 9.923, 10.668], [0.662, 7.441, 10.29], [4.457, 6.346, 7.532], [7.776, 2.675, 11.651], [5.606, 6.579, 13.865], [7.862, 9.688, 6.633], [9.864, 2.401, 6.376], [0.788, 4.952, 10.098], [4.021, 10.445, 8.573], [7.293, 3.114, 5.965], [2.915, 6.08, 5.44], [0.875, 3.36, 10.004], [3.371, 5.82, 8.595], [4.822, 3.277, 6.884], [7.117, 3.914, 8.994], [5.583, 9.488, 12.451], [1.555, 5.878, 6.329], [7.291, 6.225, 11.142], [3.652, 4.265, 9.013], [3.831, 10.454, 5.452], [1.917, 5.953, 7.91], [3.85, 1.557, 8.662], [6.113, 4.17, 6.411], [1.588, 9.828, 12.192], [6.763, 9.994, 10.07], [0.462, 10.0, 13.374], [4.707, 10.156, 14.945], [1.891, 1.73, 6.305], [5.171, 9.845, 7.591], [2.681, 0.538, 12.349], [8.015, 0.734, 7.122], [0.844, 2.901, 6.81], [9.197, 7.095, 13.115], [9.223, 9.119, 5.955], [2.683, 10.059, 7.737], [0.941, 3.118, 8.423], [0.178, 8.847, 9.702], [7.611, 8.758, 9.473], [2.395, 0.167, 6.25], [1.943, 5.769, 12.136], [4.728, 2.391, 19.835], [8.362, 2.306, 6.942], [9.107, 9.011, 9.998], [4.749, 7.971, 5.534], [0.517, 7.113, 6.072], [4.431, 6.442, 5.918], [6.964, 7.432, 10.129], [0.293, 8.938, 8.071], [10.091, 2.7, 10.719], [5.069, 9.499, 5.992], [9.272, 4.423, 18.517], [6.486, 0.91, 19.71], [8.017, -0.955, 17.395], [3.533, 8.183, 22.009], [4.651, 6.434, 22.298], [6.016, -0.569, 23.77], [3.751, 5.748, 17.103], [3.532, 4.688, 22.009], [4.648, -0.567, 22.295], [6.012, 2.804, 16.219], [-0.164, -0.541, 20.195], [7.314, 8.177, 23.398], [3.533, 1.185, 22.007], [9.772, 6.286, 20.202], [8.784, 4.68, 22.01], [6.06, 1.177, 21.812], [8.458, -0.573, 23.82], [7.219, 0.904, 17.678], [7.943, 2.86, 17.571], [2.066, 8.181, 23.402], [0.567, 4.708, 19.482], [3.209, 2.935, 23.822], [3.699, 3.266, 16.97], [5.076, -0.535, 20.15], [8.458, 2.926, 23.819], [4.648, 2.936, 22.295], [8.463, 6.429, 23.826], [7.311, 1.176, 23.396], [0.292, 8.037, 19.697], [5.866, 5.594, 15.138], [9.306, 1.268, 15.442], [2.063, 1.183, 23.398], [2.957, 6.888, 18.519], [0.767, 2.934, 23.771], [8.785, 8.177, 22.009], [0.743, 8.736, 16.526], [1.768, 6.4, 19.996], [9.902, 6.429, 22.301], [9.898, 2.928, 22.296], [0.814, 8.172, 21.818], [7.314, 4.678, 23.398], [1.204, 5.635, 17.713], [6.145, 8.203, 19.602], [3.215, 6.436, 23.828], [0.581, 1.286, 19.719], [6.573, 8.331, 17.614], [6.154, 7.975, 14.429], [7.636, -0.753, 19.524], [6.062, 8.175, 21.814], [6.021, 6.429, 23.772], [2.127, 4.487, 16.369], [7.193, 6.618, 20.018], [6.017, 2.932, 23.77], [2.063, 4.684, 23.401], [1.78, 8.509, 18.351], [0.81, 1.177, 21.814], [9.849, 1.495, 18.022], [5.399, 4.642, 16.73], [6.061, 4.679, 21.813], [10.175, 2.977, 20.315], [0.811, 4.677, 21.816], [4.483, 7.01, 19.752], [8.797, 6.348, 11.737], [3.209, -0.565, 23.82], [8.783, 1.176, 22.006], [9.696, 8.431, 18.034], [0.772, 6.428, 23.777], [0.768, -0.567, 23.771], [1.857, 3.134, 18.94], [7.846, 4.854, 19.87], [4.392, 0.835, 17.347], [9.899, -0.572, 22.296], [0.194, 7.14, 13.592], [0.164, 1.468, 16.428], [8.528, 3.923, 15.933], [4.268, 3.506, 12.381], [9.142, 10.157, 13.945], [3.21, 2.214, 14.61], [8.322, 4.522, 14.357], [2.151, 6.874, 13.654], [9.428, 9.143, 15.707], [4.674, 1.49, 15.441], [2.538, 2.389, 12.566], [0.791, 2.987, 16.17], [6.931, 3.946, 13.679], [5.985, 2.719, 12.357], [1.28, 0.164, 16.403], [6.752, 4.568, 18.149], [2.368, 0.633, 19.245], [1.956, 7.746, 15.491], [7.259, 10.225, 14.567], [2.044, 5.139, 14.643], [2.336, 8.455, 12.528], [9.415, 3.906, 13.21], [0.794, 2.512, 12.963], [7.477, 2.701, 19.655], [3.475, 1.965, 18.541], [8.42, 6.268, 14.315], [2.2, 2.781, 10.741], [5.791, 1.694, 13.883]]}, "run_times": ["melt and quench of 2 cells with the learned potential PET-MAD, 64 runs (172 atoms): 2,149 to 5,078 s each on 4 vCPUs (AMD EPYC, Intel Xeon).", "r²SCAN relaxation, 128 runs (172 atoms): 144 to 738 s each on 16 vCPUs (AMD EPYC, Intel Xeon).", "HSE06 single point, 4 runs (172 atoms): 580 to 1,245 s each on 16 vCPUs (AMD EPYC, Intel Xeon)."]}